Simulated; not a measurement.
{"material": "amorphous Al₀.₅Ho₀.₅O₀.₉₁N₀.₃₉ on GaN", "family": "amorphous insulators on GaN and silicon carbide", "design": {"channel": "GaN", "host": "Al", "guest": "Ho", "share": 0.5, "nitrogen": 0.3}, "what": "one cell of amorphous Al₀.₅Ho₀.₅O₀.₉₁N₀.₃₉", "formula": "Al25Ho25N20O45", "method": "Quenched from the melt with the learned potential PET-MAD, which also gave the vibrations, and relaxed with its cell in r²SCAN (our DFT code). The gap with vibrations is from one snapshot, so its difference from the gap at rest is noisy. A gap is at Γ. It passes over one filled level for every 20 anions, and up to as many empty ones that are spread over fewer than ten atoms. The optical permittivity is from r²SCAN in VASP.", "check_against_measurements": {"summary": "Barriers for holes were compared with 18 photoemission values from three groups, mostly of simple oxides on GaN. A change of insulator within one group's values was 0.63 eV off, against 1.03 eV for predicting no change, but among the metal oxides alone it was hardly better than predicting no change. Barriers for electrons failed the same check (1.6 eV off, no better than no change), and oxynitrides, the interface's own dipole and the other properties are unchecked.", "properties": {"barrier for holes": {"bar": "missed, with an error in a change of 0.63 eV, where 0.5 was allowed and predicting no change gives 1.03", "least_change_taken_as_resolved": "0.65 eV"}}, "failed": {"barrier for electrons": "an error in a change of 1.63 eV, against a bar of 0.50 and 1.60 for predicting no change"}}, "known_limit": "Against 12 measured cases on GaN and SiC, ten of this method's conduction edges were within about 0.8 eV, as often high as low. MgO's was about 3 eV too low, and that of an oxide of Al and Ti 1.5 eV too high. So a change in the barrier for electrons between insulators was no better than predicting none. Where our DFT code holds a lanthanide's 4f shell in the core, it uses pslibrary's PAW files with an added f projector. That projector was set by agreement with VASP, so a repeat in VASP isn't wholly independent.", "caveats": ["The learned potential treated Ho as Y. DFT has Ho with its 4f shell in the core, so the edges leave out any 4f levels.", "By our own rule, a cell is partly crystallised if its cations' strongest Bragg peak is over half a perfect crystal's. Glassy ones have 0.15 to 0.4 of it, and some lie between.", "The hybrid's gaps of these glasses can miss those of real films by about 2 eV either way. Silica's is 9.9 eV against a measured 8.9 (Afanas'ev and Stesmans, 2000), and MgO's barriers on GaN are 2.3 eV for holes and 0.1 for electrons, against a measured 1.2 and 2.8 (Supardan and colleagues, 2019)."], "quench_ps": 13.8, "partly_crystallised": false, "density_g_cm3": 6.39, "optical_permittivity_zz": 4.002, "gap_ev": {"r2scan": 3.199, "hse06": 3.989, "dielectric_dependent_pbe0": 4.716, "dielectric_dependent_pbe0_with_vibrations": 4.418}, "cations": {"Al": {"anions_around": 4.16, "median_bond_angstrom": 1.826}, "Ho": {"anions_around": 6.44, "median_bond_angstrom": 2.34}}, "largest_force_left_ev_angstrom": 0.042, "structure_from_learned_potential": {"lattice_angstrom": [[11.544, 0.0, 0.0], [0.0, 11.544, 0.0], [0.0, 0.0, 11.544]], "sites_fractional": [["N", 0.2299, 0.5264, 0.3205], ["O", 0.9126, 0.9501, 0.5866], ["Ho", 0.6577, 0.2306, 0.5027], ["N", 0.1539, 0.2003, 0.9235], ["Al", 0.2927, 0.2303, 0.8561], ["Al", 0.1036, 0.9065, 0.6015], ["Al", 0.5542, 0.0546, 0.6793], ["Al", 0.3186, 0.4832, 0.451], ["N", 0.1516, 0.0359, 0.6887], ["Ho", 0.1741, 0.6657, 0.7274], ["O", 0.1437, 0.4083, 0.1159], ["Al", 0.5108, 0.1963, 0.9068], ["Ho", 0.3111, 0.9371, 0.7637], ["O", 0.7666, 0.9164, 0.9071], ["Al", 0.532, 0.4252, 0.9435], ["Ho", 0.6873, 0.0325, 0.2225], ["Al", 0.3304, 0.4432, 0.8292], ["O", 0.1885, 0.5007, 0.835], ["O", 0.594, 0.3203, 0.8468], ["Al", 0.8896, 0.7962, 0.6131], ["O", 0.5605, 0.8944, 0.2968], ["Al", 0.3796, 0.1906, 0.3451], ["O", 0.2597, 0.6657, 0.1365], ["Al", 0.5295, 0.8131, 0.1724], ["O", 0.0319, 0.7825, 0.664], ["O", 0.4853, 0.6655, 0.1868], ["Al", 0.8024, 0.5277, 0.9669], ["Ho", 0.1949, 0.1035, 0.1004], ["O", 0.2403, 0.8231, 0.6147], ["O", 0.7916, 0.6748, 0.9301], ["N", 0.3064, 0.3111, 0.4643], ["O", 0.6079, 0.0788, 0.8198], ["O", 0.8788, 0.7171, 0.4832], ["Al", 0.5849, 0.2573, 0.1969], ["O", 0.0227, 0.7302, 0.2746], ["O", 0.8164, 0.1986, 0.7973], ["N", 0.3872, 0.3423, 0.9516], ["O", 0.4376, 0.8871, 0.0762], ["O", 0.9637, 0.0168, 0.8687], ["Al", 0.8119, 0.0122, 0.4844], ["Ho", 0.003, 0.9178, 0.2634], ["Ho", 0.5798, 0.9586, 0.9692], ["Ho", 0.0905, 0.5847, 0.1698], ["Ho", 0.7208, 0.768, 0.3739], ["N", 0.5358, 0.3873, 0.5551], ["O", 0.745, 0.2442, 0.1954], ["O", 0.1172, 0.9391, 0.4435], ["N", 0.7573, 0.7899, 0.6975], ["Ho", 0.2695, 0.821, 0.0326], ["O", 0.462, 0.5326, 0.849], ["Ho", 0.5919, 0.4873, 0.3976], ["Al", 0.8899, 0.9682, 0.9909], ["Ho", 0.5077, 0.9847, 0.4553], ["O", 0.5186, 0.6651, 0.6846], ["N", 0.5484, 0.1676, 0.3341], ["O", 0.4836, 0.1633, 0.5984], ["O", 0.3909, 0.1111, 0.856], ["O", 0.669, 0.8515, 0.1131], ["Ho", 0.6174, 0.4707, 0.6942], ["Al", 0.4086, 0.2984, 0.5947], ["O", 0.8383, 0.42, 0.8706], ["Ho", 0.0924, 0.6433, 0.4383], ["O", 0.5769, 0.7948, 0.496], ["Al", 0.1052, 0.0664, 0.8454], ["O", 0.1964, 0.9679, 0.9333], ["O", 0.8417, 0.1593, 0.4703], ["N", 0.5755, 0.1626, 0.0513], ["O", 0.9858, 0.4996, 0.3476], ["Ho", 0.8602, 0.5223, 0.5137], ["O", 0.6833, 0.5928, 0.5458], ["N", 0.6548, 0.4868, 0.0228], ["N", 0.3166, 0.7532, 0.8456], ["Ho", 0.1392, 0.346, 0.3131], ["Al", 0.3402, 0.6483, 0.2735], ["O", 0.5737, 0.7807, 0.8809], ["O", 0.7845, 0.3748, 0.409], ["Al", 0.9064, 0.1853, 0.1588], ["O", 0.0535, 0.284, 0.4882], ["N", 0.5249, 0.4091, 0.2188], ["O", 0.4633, 0.935, 0.6528], ["Ho", 0.8412, 0.4313, 0.2173], ["Al", 0.4601, 0.6925, 0.8267], ["Al", 0.2511, 0.9234, 0.3505], ["Ho", 0.1412, 0.3999, 0.6351], ["Al", 0.6402, 0.7267, 0.6157], ["Al", 0.9127, 0.2775, 0.421], ["Al", 0.8679, 0.332, 0.7499], ["N", 0.2843, 0.2307, 0.2225], ["N", 0.9176, 0.5485, 0.0792], ["N", 0.6787, 0.041, 0.5762], ["Ho", 0.8059, 0.0227, 0.7438], ["Al", 0.5942, 0.5463, 0.1604], ["O", 0.0169, 0.3333, 0.7517], ["N", 0.8133, 0.9426, 0.3405], ["Ho", 0.1899, 0.1318, 0.5223], ["N", 0.2618, 0.5698, 0.5766], ["N", 0.3128, 0.3224, 0.7225], ["O", 0.9459, 0.8639, 0.0831], ["O", 0.0257, 0.5483, 0.5964], ["N", 0.7136, 0.6031, 0.26], ["Al", 0.7245, 0.7786, 0.8489], ["Ho", 0.7489, 0.2487, 0.9701], ["O", 0.2017, 0.9316, 0.2045], ["O", 0.784, 0.3891, 0.6388], ["O", 0.4313, 0.5846, 0.4031], ["Ho", 0.3364, 0.3894, 0.1363], ["O", 0.9142, 0.2931, 0.0522], ["O", 0.0253, 0.0894, 0.1715], ["Ho", 0.8306, 0.7203, 0.1146], ["Ho", 0.0506, 0.3712, 0.9457], ["Ho", 0.3875, 0.7237, 0.5418], ["O", 0.9573, 0.2759, 0.2768], ["O", 0.3098, 0.7788, 0.364], ["O", 0.8195, 0.0764, 0.0737], ["N", 0.3277, 0.0485, 0.4112]]}, "structure_after_r2scan": {"lattice_angstrom": [[11.45, 0.198, -0.008], [0.198, 11.453, -0.226], [-0.008, -0.226, 11.497]], "sites_fractional": [["N", 0.2315, 0.5276, 0.3186], ["O", 0.9135, 0.9473, 0.5881], ["Ho", 0.6578, 0.228, 0.5053], ["N", 0.153, 0.2034, 0.9281], ["Al", 0.2887, 0.2312, 0.8554], ["Al", 0.1029, 0.9117, 0.5988], ["Al", 0.5543, 0.0565, 0.6802], ["Al", 0.3195, 0.4846, 0.4496], ["N", 0.1495, 0.0406, 0.6917], ["Ho", 0.1761, 0.6699, 0.7268], ["O", 0.1407, 0.4072, 0.1178], ["Al", 0.5075, 0.2025, 0.9083], ["Ho", 0.312, 0.9383, 0.7654], ["O", 0.7671, 0.9147, 0.9097], ["Al", 0.5311, 0.4278, 0.9425], ["Ho", 0.6882, 0.0296, 0.2264], ["Al", 0.3283, 0.4448, 0.8304], ["O", 0.1857, 0.5075, 0.8312], ["O", 0.5946, 0.3182, 0.8449], ["Al", 0.8903, 0.7928, 0.6091], ["O", 0.5644, 0.895, 0.2985], ["Al", 0.3795, 0.1922, 0.3463], ["O", 0.2599, 0.6644, 0.1351], ["Al", 0.5279, 0.8168, 0.1707], ["O", 0.0389, 0.7773, 0.6405], ["O", 0.4852, 0.67, 0.1857], ["Al", 0.7996, 0.5258, 0.9697], ["Ho", 0.1954, 0.1022, 0.0998], ["O", 0.2432, 0.8288, 0.6157], ["O", 0.7869, 0.6722, 0.9328], ["N", 0.3034, 0.3144, 0.4646], ["O", 0.6132, 0.0765, 0.8196], ["O", 0.8738, 0.7088, 0.4804], ["Al", 0.5854, 0.2583, 0.1965], ["O", 0.0317, 0.7351, 0.2863], ["O", 0.8214, 0.1946, 0.797], ["N", 0.3879, 0.3454, 0.95], ["O", 0.4348, 0.8925, 0.0759], ["O", 0.9646, 0.0098, 0.8711], ["Al", 0.8141, 0.0083, 0.4834], ["Ho", 0.0068, 0.919, 0.261], ["Ho", 0.5775, 0.9651, 0.9712], ["Ho", 0.0925, 0.5877, 0.1736], ["Ho", 0.7185, 0.7648, 0.3736], ["N", 0.532, 0.3884, 0.555], ["O", 0.7458, 0.2495, 0.1955], ["O", 0.1183, 0.9522, 0.4435], ["N", 0.7608, 0.7853, 0.6978], ["Ho", 0.2704, 0.8195, 0.0322], ["O", 0.4619, 0.5329, 0.8464], ["Ho", 0.5943, 0.4807, 0.3978], ["Al", 0.8923, 0.9634, 0.9931], ["Ho", 0.5072, 0.9835, 0.4589], ["O", 0.5195, 0.664, 0.6839], ["N", 0.5518, 0.17, 0.3345], ["O", 0.4851, 0.1644, 0.5963], ["O", 0.3934, 0.1114, 0.8533], ["O", 0.6664, 0.8549, 0.1102], ["Ho", 0.6163, 0.4712, 0.6939], ["Al", 0.4065, 0.3008, 0.594], ["O", 0.839, 0.4165, 0.8708], ["Ho", 0.0856, 0.6438, 0.446], ["O", 0.5762, 0.7908, 0.4966], ["Al", 0.1022, 0.0688, 0.8488], ["O", 0.1979, 0.9698, 0.9364], ["O", 0.842, 0.1538, 0.4628], ["N", 0.5731, 0.1664, 0.0508], ["O", 0.9869, 0.5017, 0.3476], ["Ho", 0.8605, 0.5171, 0.5161], ["O", 0.6831, 0.585, 0.5487], ["N", 0.6547, 0.4835, 0.0241], ["N", 0.3162, 0.756, 0.8446], ["Ho", 0.1387, 0.3489, 0.3144], ["Al", 0.3412, 0.6493, 0.2738], ["O", 0.5725, 0.7852, 0.8781], ["O", 0.7852, 0.3736, 0.4078], ["Al", 0.9029, 0.1846, 0.1563], ["O", 0.0514, 0.2841, 0.4878], ["N", 0.5222, 0.412, 0.2184], ["O", 0.4633, 0.9383, 0.6517], ["Ho", 0.8467, 0.4336, 0.2179], ["Al", 0.4609, 0.6934, 0.8261], ["Al", 0.2531, 0.9272, 0.3497], ["Ho", 0.14, 0.4027, 0.6382], ["Al", 0.6405, 0.7241, 0.6162], ["Al", 0.9118, 0.2712, 0.4177], ["Al", 0.8703, 0.3256, 0.7478], ["N", 0.2864, 0.2313, 0.221], ["N", 0.9187, 0.5488, 0.0794], ["N", 0.6799, 0.0388, 0.5745], ["Ho", 0.804, 0.0177, 0.7482], ["Al", 0.5931, 0.5458, 0.163], ["O", 0.0203, 0.3302, 0.7508], ["N", 0.8155, 0.9347, 0.3374], ["Ho", 0.1884, 0.1344, 0.5263], ["N", 0.2598, 0.5746, 0.5757], ["N", 0.3098, 0.3199, 0.7227], ["O", 0.9485, 0.8558, 0.083], ["O", 0.0213, 0.5472, 0.6016], ["N", 0.7144, 0.6, 0.2611], ["Al", 0.7248, 0.7778, 0.8493], ["Ho", 0.7465, 0.2499, 0.9686], ["O", 0.2032, 0.9317, 0.2037], ["O", 0.7833, 0.3814, 0.6373], ["O", 0.4326, 0.5837, 0.403], ["Ho", 0.3337, 0.388, 0.1376], ["O", 0.9118, 0.2922, 0.0519], ["O", 0.0235, 0.0841, 0.1628], ["Ho", 0.828, 0.7228, 0.1153], ["Ho", 0.0432, 0.3743, 0.949], ["Ho", 0.3876, 0.7245, 0.5415], ["O", 0.9611, 0.2738, 0.2752], ["O", 0.3169, 0.784, 0.3655], ["O", 0.8157, 0.074, 0.0755], ["N", 0.3291, 0.053, 0.4108]]}, "run_times": ["r²SCAN and HSE06 on the channel's crystal in our DFT code (4 atoms): 11 s on 16 vCPUs (Intel Xeon).", "melt, quench and vibrations of the glass with PET-MAD, 6 runs (115 atoms): 997 to 1,130 s each on 4 vCPUs (Intel Xeon).", "r²SCAN relaxation of the glass in our DFT code, 6 runs (115 atoms): 181 to 377 s each on 16 vCPUs (AMD EPYC).", "levels of the glass in our DFT code, once with HSE06 and twice with dielectric-dependent PBE0, 6 runs (115 atoms): 211 to 402 s each on 16 vCPUs (AMD EPYC).", "melt and quench of the insulator on the channel with PET-MAD, 10 runs (291 atoms): 711 to 1,648 s each on 16 vCPUs (AMD EPYC, Intel Xeon).", "r²SCAN relaxation of the stack in our DFT code, 10 runs (381 atoms): 417 to 1,278 s each on 16 vCPUs (AMD EPYC, Intel Xeon)."]}